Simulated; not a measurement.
{"property": "core-level binding energies and their shifts (XPS)", "surface": "amorphous HfO₂ with 6.7 OH per nm²", "species": "GaCl3 (gallium trichloride), adsorbed whole. Its Ga is bonded to 1 O of the surface; 1 of its Cl is bonded to 1 Hf of the surface. It accepts 2 hydrogen bonds. Within the slab 1 O–H bond opened and 1 O–H bond formed.", "structure_from": "r²SCAN+rVV10 in our DFT code relaxed it, after a search with a learned potential. It's the lowest structure found in which the adsorbate stays whole, and its reactions, which may lead lower, weren't searched for. In that functional it lies at -2.39 eV from the clean slab and the free adsorbate.", "series": ["Core levels after adsorption of compounds of Ga on amorphous HfO₂ with 6.7 OH per nm², changing the ligands", "Core levels after adsorption of the compounds MCl3 on amorphous HfO₂ with 6.7 OH per nm², changing the central atom M", "Core levels after adsorption of GaCl3 on hydroxylated amorphous oxides, changing the oxide"], "slab": "The slab was cut from a glass that the learned potential PET-MAD-S 1.6 quenched from the melt, and that r²SCAN+rVV10 relaxed to zero stress. Its lower part is held, and carries three split water molecules. That potential placed the water, and annealed the slab, and r²SCAN+rVV10 then chose among several forms. Here its cell has 63 O, 28 Hf, 14 H, Ga and 3 Cl in all, on 1.19 nm², which makes 0.84 of the added species per nm². This is one patch of 1.2 nm² of one glass, whose sites differ from each other and from other patches'.", "definition": "A binding energy is the energy that takes one electron out of that atom's core shell, with the other electrons relaxed and the nuclei held, as in the main line of an X-ray photoelectron spectrum (XPS). It counts from the clean face's vacuum level, with the substrate's own lines held where they are on the clean face, as spectra are aligned in practice. A measured spectrum counts from the sample's Fermi level, and so lies several eV lower, so it's the distances between the lines here, the substrate's included, that compare with one. A shift is this line less the other, so that a positive one is a higher binding energy. Its initial-state part is the change in the depth of the shell's Kohn–Sham level without a hole, and its final-state part is the rest, which is negative where the hole is better screened. Satellites, multiplets and vibrations are left out.", "method": "Plane-wave PAW DFT in VASP 6.6.1, in r²SCAN, HSE06 and PBEsol, all on that one structure, with a cutoff of 450 eV, real-space projectors, Gaussian smearing of 0.05 eV, the Γ point, and the Coulomb kernel cut off across the vacuum. The PAW files are O, Hf_sv_GW, H, Ga_d and Cl_GW. Each energy is the difference of two self-consistent total energies, with and without the hole (ΔSCF). The hole is spherical and has no spin, and the rest of the core is frozen. The runs have no spin. The electron leaves the slab. Our own classical correction turns the thin slab, with a hole in every cell, into a thick solid with one hole. It treats the hole as a charge in a layered dielectric (after Komsa and Pasquarello, Phys. Rev. Lett. 110, 095505, 2013), whose permittivity is the slab's own answer to a field in r²SCAN. With a hole the bands' fillings are held, with few or no empty bands, so VASP's warnings of too few bands and of their order are expected. The energy is minimised until a step gains under 3 meV, or for at most 16 steps (twice, if those still gain over 30), in PBEsol from the ground state's orbitals, and then in each other functional from the last one's. That aims at the state which grows out of the ground state, though where the hole pulls an empty level down, electrons can drift into it. Charges are Bader's, from critic2, and count the hole's own. They're only a rough guide to a shift, since a hole makes its atom's basin swell, and the border between two atoms of one element moves easily. So a species' gain of Bader electrons overstates what the hole draws from the slab, most of all where its atom is bonded to the surface. A bond here is a distance within about 0.4 Å of the sum of two covalent radii.", "scale": "The calculation gives only differences, so each functional is made to match one measured line of each element, which no shift depends on: Ga 2p3/2 at 1116.4 eV from the Fermi level in gallium (as given by the X-Ray Data Booklet), with HSE06 made to match r²SCAN on GaMe3 gas instead; Cl 2p3/2 at 207.39 eV in HCl gas (as given by Beach, 1985); Hf 4f7/2 at 14.2 eV from the Fermi level in hafnium (as given by the X-Ray Data Booklet), with HSE06 made to match r²SCAN on HfCl4 gas instead; O 1s at 539.9 eV in H2O gas (as given by Ozaki et al., 2016). ", "known_errors": "Our lab check was on OH, water and small molecules on oxides, half of them on TiO₂. r²SCAN missed 14 measured shifts between two lines of one element in one sample by 0.30 eV on average, or 11% of their mean size (HSE06 by 0.31 eV and PBEsol by 0.29 eV), and by 1.1 at most, and had the right sign in 14 of the 14 of 0.2 eV or more. It missed 4 distances between lines of unlike elements by 0.34 eV on average, or 0.16% (HSE06 by 0.26 eV and PBEsol by 0.53 eV), and by 0.5 at most. That met our own marks. It had no case like this one, with such a species on this sort of substrate, so these values' errors may be larger. A transition metal's own line in a compound is less sure: r²SCAN missed 6 measured shifts of Ti, Cr, Fe and Co between gases by 0.45 eV on average, or 18% (HSE06 by 0.30 eV). The scale of Ga and Hf is set in a metallic crystal, and carries over to other materials less well. On such scales r²SCAN's binding energies of gases were off from measurements by -0.1 to +0.1 eV for Sn, -1.2 to -0.3 eV for Ti, -1.1 to -0.3 eV for Cr, +0.3 to +0.4 eV for Fe and +0.2 to +0.9 eV for Co (at most 0.3%), and no other element was tested. A distance between such a line and another element's has that error too, and shifts between like compounds should be surer. On the molecules by which we chose the PAW files, r²SCAN's shifts differed on average from those of all-electron PySCF, whose whole core relaxes, by 0.04 eV for Ga (2%; 4 molecules; 0.29 eV in the final-state part alone), 0.09 eV for Cl (3%; 7 molecules; 0.03 eV in the final-state part alone), 0.04 eV for Hf (2%; 3 molecules; 0.25 eV in the final-state part alone) and 0.03 eV for O (2%; 8 molecules; 0.05 eV in the final-state part alone). In tests on a few insulators and semiconductors, a line moved by 0.03 eV on average and 0.16 at most with the holes twice as far apart, at the same coverage (21 holes, in PBEsol); by 0.03 eV on average and 0.10 at most with a thicker slab (9 holes, in PBEsol); by 0.01 eV on average and 0.08 at most with a finer k-mesh (15 holes, in PBEsol); by 0.03 eV on average and 0.13 at most with a cutoff of 600 eV and exact projectors (9 holes, in r²SCAN). Between our thin slabs of one compound, the distance of the substrate's own lines from each other varies by up to about 0.4 eV (0.7 in SrTiO₃). No shift of a surface species from a free molecule was checked against measurements, and such a one also has the error of the face's vacuum level. The lines are for this coverage, and include the field of the species in the other cells. In three PBEsol tests outside metals, a quarter of the coverage moved a line by 0.14 to 0.37 eV, or 14 to 27% of the species' change to the vacuum level. A line also depends on its structure: bonds 0.02 Å shorter moved one molecule's Hf 4f by 0.22 eV.", "substrate": {"about": "Its own lines are of a hole on one atom near the clean slab's middle, which is only 6 Å under its outermost atoms, moved by their initial-state shifts to the mean of that element's atoms there.", "binding_energy_eV": {"Hf 4f7/2": {"r²SCAN": 20.53, "HSE06": 20.5, "PBEsol": 20.19}, "O 1s": {"r²SCAN": 534.35, "HSE06": 534.35, "PBEsol": 534.51}}, "standard_deviation_of_those_atoms'_levels_in_r²SCAN_eV": {"Hf": 0.2, "O": 0.3}, "electronic_permittivity_in_the_slab's_middle_in_r²SCAN": 4.4, "change_of_the_vacuum_level_from_the_clean_face's_in_r²SCAN_eV": 0.66}, "lines": [{"line": "Ga 2p3/2", "atom": "Ga1", "which_is": "Ga in GaCl3, bonded to 3 Cl, and to O of the surface", "atoms_like_it_with_itself": 1, "bond_lengths_ang": {"Cl": [2.16, 2.18, 2.21], "surface O": [1.84]}, "height_over_the_clean_face's_outermost_heavy_atom_ang": -0.1, "binding_energy_eV": {"r²SCAN": 1123.14, "HSE06": 1123.24, "PBEsol": 1122.88}, "in_r²SCAN": {"bader_charge_without_and_with_the_hole_e": [1.67, 1.99], "species'_gain_of_bader_electrons_with_the_hole": 0.22, "correction_for_the_hole's_images_already_included_eV": 2.88}}, {"line": "Cl 2p3/2", "atom": "Cl2", "which_is": "Cl in GaCl3, bonded to Ga, and to Hf of the surface", "atoms_like_it_with_itself": 1, "bond_lengths_ang": {"Ga": [2.21], "surface Hf": [3.05]}, "height_over_the_clean_face's_outermost_heavy_atom_ang": -0.9, "binding_energy_eV": {"r²SCAN": 203.69, "HSE06": 203.7, "PBEsol": 203.65}, "in_r²SCAN": {"bader_charge_without_and_with_the_hole_e": [-0.63, 0.07], "species'_gain_of_bader_electrons_with_the_hole": 0.15, "correction_for_the_hole's_images_already_included_eV": 2.78}}, {"line": "Cl 2p3/2", "atom": "Cl3", "which_is": "Cl in GaCl3, bonded to Ga", "atoms_like_it_with_itself": 2, "bond_lengths_ang": {"Ga": [2.18]}, "hydrogen_bonds": ["accepted from O, 2.14 Å from the H"], "height_over_the_clean_face's_outermost_heavy_atom_ang": 0.5, "binding_energy_eV": {"r²SCAN": 204.06, "HSE06": 204.08, "PBEsol": 204.04}, "in_r²SCAN": {"bader_charge_without_and_with_the_hole_e": [-0.6, 0.1], "species'_gain_of_bader_electrons_with_the_hole": 0.16, "correction_for_the_hole's_images_already_included_eV": 2.95}}, {"line": "Hf 4f7/2", "atom": "Hf4", "which_is": "surface Hf bonded to 6 O, and to Cl of the species", "atoms_like_it_with_itself": 1, "bond_lengths_ang": {"O": [1.97, 2.05, 2.07, 2.11, 2.2, 2.36], "species Cl": [3.05]}, "height_over_the_clean_face's_outermost_heavy_atom_ang": -3.3, "binding_energy_eV": {"r²SCAN": 20.83, "HSE06": 20.82, "PBEsol": 20.47}, "shifts": [{"from": "the substrate's own line", "eV": {"r²SCAN": 0.3, "HSE06": 0.32, "PBEsol": 0.28}, "initial-state_part_in_r²SCAN_eV": 0.28, "final-state_part_in_r²SCAN_eV": 0.02}], "in_r²SCAN": {"bader_charge_without_and_with_the_hole_e": [2.6, 2.73], "correction_for_the_hole's_images_already_included_eV": 2.47}}, {"line": "O 1s", "atom": "O5", "which_is": "surface O bonded to 2 Hf, and to Ga of the species", "atoms_like_it_with_itself": 1, "bond_lengths_ang": {"Hf": [2.11, 2.18], "species Ga": [1.84]}, "height_over_the_clean_face's_outermost_heavy_atom_ang": -1.7, "binding_energy_eV": {"r²SCAN": 535.21, "HSE06": 535.21, "PBEsol": 535.28}, "shifts": [{"from": "the substrate's own line", "eV": {"r²SCAN": 0.86, "HSE06": 0.86, "PBEsol": 0.77}, "initial-state_part_in_r²SCAN_eV": 0.67, "final-state_part_in_r²SCAN_eV": 0.19}], "in_r²SCAN": {"bader_charge_without_and_with_the_hole_e": [-1.31, -0.79], "correction_for_the_hole's_images_already_included_eV": 2.67}}, {"line": "O 1s", "atom": "O6", "which_is": "surface O bonded to 2 H and Hf", "atoms_like_it_with_itself": 1, "bond_lengths_ang": {"H": [0.98, 1.04], "Hf": [2.15]}, "hydrogen_bonds": ["donated to O, 1.53 Å from the H", "donated to Cl, 2.14 Å from the H"], "height_over_the_clean_face's_outermost_heavy_atom_ang": -1.2, "binding_energy_eV": {"r²SCAN": 537.7, "HSE06": 537.72, "PBEsol": 537.59}, "shifts": [{"from": "the substrate's own line", "eV": {"r²SCAN": 3.36, "HSE06": 3.37, "PBEsol": 3.08}, "initial-state_part_in_r²SCAN_eV": 1.81, "final-state_part_in_r²SCAN_eV": 1.55}], "in_r²SCAN": {"bader_charge_without_and_with_the_hole_e": [-1.36, -0.84], "correction_for_the_hole's_images_already_included_eV": 2.71}}], "agreement_of_the_functionals": {"shifts_whose_sign_they_agree_on": 3, "shifts_whose_sign_they_disagree_on": 0, "their_mean_span": "0.15 eV, or 10% of the shifts' mean size"}, "clean_face's_top_atoms'_binding_energies_in_r²SCAN_eV": ["O bonded to H and 2 Hf, 2.6 Å deep: 535.39", "O bonded to H and 2 Hf, 1.3 Å deep: 536.52", "Hf bonded to 6 O, 3.3 Å deep: 20.79", "O bonded to H and Hf, 1.5 Å deep: 535.20", "Hf bonded to 7 O, 3.3 Å deep: 20.74", "O bonded to 3 Hf, 3.4 Å deep: 534.43", "O bonded to 4 Hf, 3.5 Å deep: 533.94", "O bonded to 4 Hf, 3.2 Å deep: 534.44"], "structure": {"about": "In Å, with z along the outward normal. The atoms with lines are numbered, and the rest of the species and the slab's nearest atoms follow.", "cell_ang": [[11.045, 0.0, 0.0], [-0.301, 10.819, 0.0], [0.0, 0.0, 24.0]], "atoms": ["Ga1 0.00 0.00 0.00", "Cl2 1.47 1.43 -0.82", "Cl3 1.04 -1.81 0.63", "Hf4 0.43 -0.17 -3.19", "O5 -0.91 -0.30 -1.57", "O6 -0.28 -4.06 -1.08", "Cl -1.23 0.84 1.57", "H 0.06 -3.33 -0.52", "H -1.00 -4.62 -0.58", "O -0.45 -0.74 -4.86", "O 1.39 1.36 -4.16", "O 2.44 -0.70 -3.06", "Hf 0.32 -4.57 -3.07", "Hf -2.54 0.96 -2.32", "O -0.97 1.51 -3.43", "H -2.03 2.35 0.03", "O 0.72 -2.50 -3.47", "O -1.32 -5.78 -2.64", "O -2.03 -5.59 -0.01", "H -1.54 -6.12 0.62", "O -3.01 -0.27 -3.85", "O 2.34 -4.38 -2.77", "O -2.39 2.49 -0.85", "O -4.08 -0.46 -1.70", "Hf 3.32 0.68 -4.42", "Hf 0.22 -2.49 -5.63", "Hf 0.01 2.75 -4.81", "H -1.42 -6.23 -3.57", "Hf 3.00 -2.60 -3.63", "O -0.61 1.44 -6.19"]}, "run_times": ["the ground state of a slab in VASP, in PBEsol and then r²SCAN and then HSE06, with its answer to a field (109 atoms): 2,045 s on 16 vCPUs (AMD EPYC).", "a core hole of a slab in VASP, in PBEsol and then r²SCAN and then HSE06, 6 runs (109 atoms): 1,049 to 1,815 s each on 16 vCPUs (AMD EPYC, Intel Xeon)."]}